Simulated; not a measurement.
{"formula": "CaVO3", "space_group": "Pnma", "property": "altermagnetism and spin splitting", "method": {"name": "r²SCAN+U (U = 1 eV on V)", "program": "dft", "known_error": "Its classing of a given order agreed with a second analysis for all 137 antiferromagnets in our tests, and r²SCAN overstated the largest splitting by 40% in the one metal that we set against photoemission (Yang et al., arXiv:2405.12575)."}, "notes": ["A mean splitting is over a k-mesh with points where symmetry allows no splitting, which in our tests made it typically 5% too low, and can hide most of a small one.", "The search can miss an order that alternates from cell to cell, which would be no altermagnet. In our tests on 166 altermagnets that such a search had put below all other sorts of order, a missed one cut that lead by over 25% in a quarter of them, and lay below the altermagnet in two.", "The remaining notes are on the crystal's structure and ground state.", "r²SCAN+U can choose the wrong magnetic order, or give one to a crystal that really has none.", "A U can give moments to a compound with one d electron that really has none, as it does the metal SrVO₃, and VO₂, whose ions really pair."], "values": {"is_altermagnet": true, "largest_spin_moment_within_a_sphere_μB": 0.75, "wave_type": "d", "mean_splitting_in_the_top_1_eV_of_filled_states_eV": 0.006, "mean_splitting_in_the_bottom_1_eV_of_empty_states_eV": 0.008, "largest_splitting_in_those_filled_states_eV": 0.044, "is_clearly_below_other_sorts_of_order": true, "best_other_order_less_best_altermagnet_meV_per_magnetic_atom": 9.0}, "structure": {"cell": {"a": 5.304, "b": 7.666, "c": 5.296}, "sites": [["Ca", "4c", 0.036, 0.25, 0.4959], ["V", "4a", 0, 0, 0], ["O", "4c", 0.4849, 0.25, 0.5682], ["O", "8d", 0.2188, 0.5347, 0.7016]], "relaxed_in": "r²SCAN+U (U = 1 eV on V)", "starting_structure": "a calculated one from the Materials Project"}, "ground_state": {"method": "r²SCAN+U", "program": "dft", "energy_above_hull_meV_per_atom": 0, "magnetic_order": "antiferromagnetic"}, "notes_on_the_results": {"notes": ["In the calculated order, spins are parallel out to 3.75 Å, and opposed in all of the V–V pairs at 3.83 Å and in none at 5.30 Å. The real crystal's pattern can be another.", "It is an altermagnet, of d-wave type. No translation or inversion takes one spin's atoms to the other's, but a twofold screw rotation does. So the two spins' bands are split, with a sign that changes across two surfaces through Γ. Of the orders that were searched, the best that isn't an altermagnet lies 9 meV per V higher. That compares the best order of each sort on the structure and k-points of the search's rougher runs, and so leaves out what each gains by relaxing.", "The splittings leave out spin–orbit coupling, and are between each band and the same band of the other spin at its k-point. The largest splitting found in the top 1 eV of the filled states is 0.044 eV, between −0.06 and −0.01 eV from the valence top, at a point near k = (0.43, 0.2, 0). Bands are paired in order of energy, which understates a splitting where they cross. Here k is in the reciprocal axes of the conventional cell."]}}